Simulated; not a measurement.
{"material": "amorphous Al₂Mg₂O₅ on Ga₂AsP", "family": "amorphous insulators on silicon, germanium and other cubic channels", "design": {"channel": "Ga2AsP", "host": "Al", "guest": "Mg", "share": 0.5, "nitrogen": 0}, "what": "one periodic stack of amorphous Al₂Mg₂O₅ and Ga₂AsP(001), with two interfaces", "formula": "Al34Ga48Mg34As20O97P20", "method": "A stack is periodic, with two abrupt interfaces on Ga₂AsP(001), and has no native oxide, interlayer, hydrogen or fixed charge. Both of the channel's faces end in Ga. The insulator has just enough extra anions to take the electrons of the faces' cut bonds. The channel is an unstrained, ordered cell of eight atoms, and not a random alloy. The insulator was melted and quenched between the faces by the learned potential PET-MAD, with every mass set to 25 u, under restraints that keep the channel whole, its back bonds free of anions, the anions apart and the film unpolarised. Then r²SCAN relaxed it for up to about eight steps at one k-point, with the channel's inner planes held, and lined up the two sides by the potentials at their atoms. The insulator's edges are medians over 6 cells of the glass alone, which PET-MAD quenched and r²SCAN relaxed. They are from PBE0 with 1/ε∞ of exact exchange, in one snapshot of PET-MAD's zero-point and 300 K vibrations. The channel's edges are HSE06's at r²SCAN's lattice, with the valence edge raised as spin–orbit coupling raises r²SCAN's. The code is our DFT code, but for the channel's lattice and spin–orbit shift and the glass's ε∞, which are VASP's.", "check_against_measurements": {"summary": "This method failed its check, against internal photoemission from one group on 12 channels and photoemission from seven groups on silicon. Between channels, a change in the insulator's conduction edge over the channel's valence edge was 0.68 eV off (root mean square), where 0.5 was allowed and predicting no change gives 0.70. A change of insulator was 0.69 eV off for electrons, against 0.64, and 0.87 for holes, against 0.92. Without silica, both were about twice as far off as predicting no change. Against internal photoemission, the conduction edges of insulators other than silica lay 0.5 eV too low on silicon, on average, and 0.5 eV too high on germanium. Barriers for holes were 0.7 eV too high on average, and Al₂O₃'s and HfO₂'s on silicon 0.9 to 2.3 eV too high. Nine of the alloy channels weren't compared, SiGe among them. The channel's gap, which the barrier for electrons subtracts, is unchecked, as are the density, the permittivity and the bonds.", "properties": {}}, "caveats": ["The potential feels no long-range field, and it sets where the ions near the interface end up, and so the interface's dipole. Melting eight pairs again in r²SCAN moved their mean barriers by up to 0.7 eV, and the standard errors leave that out.", "A stack has a gap if r²SCAN gives it over 0.3 eV at its one k-point. The others are averaged in, and the mean is unsound if they are the majority.", "By our own rule, a cell is partly crystallised if its cations' strongest Bragg peak is over half a perfect crystal's. Glassy ones have 0.15 to 0.4 of it, and some lie between.", "The hybrid's gaps of these glasses can miss those of real films by about 2 eV either way. Silica's is 9.9 eV against a measured 8.9 (Afanas'ev and Stesmans, 2000)."], "this_stack": {"electron_barrier_ev": 1.225, "hole_barrier_ev": 3.552, "r2scan_gap_at_one_k_point_ev": 2.09}, "mean_of_all_stacks": {"electron_barrier_ev": 1.411, "hole_barrier_ev": 3.367, "percent_with_a_gap": 100.0}, "partly_crystallised": false, "strongest_bragg_peak_of_the_cations": 0.185, "mean_atom_of_the_channel_faces": {"bonds_to_insulator_anions": 2.062, "bonds_to_insulator_cations": 0.5, "bonds_along_the_face": 0.0, "share_with_under_four_bonds": 0.0}, "largest_force_left_ev_angstrom": 0.108, "quench_ps": 13.8, "structure_from_learned_potential": {"lattice_angstrom": [[11.115, 0.0, 0.0], [0.0, 11.115, 0.0], [0.0, 0.0, 32.59]], "sites_fractional": [["Ga", 0.0203, 0.0122, 0.423], ["Ga", 0.242, 0.2478, 0.4235], ["Ga", 0.9818, 0.4591, 0.4332], ["Ga", 0.2531, 0.7626, 0.4291], ["Ga", 0.4858, 0.9657, 0.4251], ["Ga", 0.7351, 0.268, 0.4313], ["Ga", 0.5263, 0.5333, 0.4234], ["Ga", 0.7564, 0.7486, 0.4216], ["P", 0.1187, 0.3735, 0.3839], ["As", 0.3863, 0.127, 0.3854], ["P", 0.1226, 0.8699, 0.3832], ["As", 0.368, 0.6273, 0.3851], ["P", 0.6258, 0.3852, 0.383], ["As", 0.8627, 0.1267, 0.3885], ["P", 0.6252, 0.8694, 0.3812], ["As", 0.8904, 0.6168, 0.3866], ["Ga", 0.9977, 0.2452, 0.3424], ["Ga", 0.2496, 0.0021, 0.3426], ["Ga", 0.0045, 0.7479, 0.3409], ["Ga", 0.2412, 0.4984, 0.3417], ["Ga", 0.5068, 0.2532, 0.3414], ["Ga", 0.7444, 0.0021, 0.3417], ["Ga", 0.5013, 0.7476, 0.3401], ["Ga", 0.7517, 0.5047, 0.3414], ["P", 0.125, 0.125, 0.2984], ["As", 0.375, 0.375, 0.2984], ["P", 0.125, 0.625, 0.2984], ["As", 0.375, 0.875, 0.2984], ["P", 0.625, 0.125, 0.2984], ["As", 0.875, 0.375, 0.2984], ["P", 0.625, 0.625, 0.2984], ["As", 0.875, 0.875, 0.2984], ["Ga", 0.0044, 0.0, 0.2558], ["Ga", 0.2456, 0.25, 0.2558], ["Ga", 0.0044, 0.5, 0.2558], ["Ga", 0.2456, 0.75, 0.2558], ["Ga", 0.5044, 0.0, 0.2558], ["Ga", 0.7456, 0.25, 0.2558], ["Ga", 0.5044, 0.5, 0.2558], ["Ga", 0.7456, 0.75, 0.2558], ["P", 0.125, 0.375, 0.2132], ["As", 0.375, 0.125, 0.2132], ["P", 0.125, 0.875, 0.2132], ["As", 0.375, 0.625, 0.2132], ["P", 0.625, 0.375, 0.2132], ["As", 0.875, 0.125, 0.2132], ["P", 0.625, 0.875, 0.2132], ["As", 0.875, 0.625, 0.2132], ["Ga", 0.0044, 0.25, 0.1705], ["Ga", 0.2456, 0.0, 0.1705], ["Ga", 0.0044, 0.75, 0.1705], ["Ga", 0.2456, 0.5, 0.1705], ["Ga", 0.5044, 0.25, 0.1705], ["Ga", 0.7456, 0.0, 0.1705], ["Ga", 0.5044, 0.75, 0.1705], ["Ga", 0.7456, 0.5, 0.1705], ["P", 0.125, 0.125, 0.1279], ["As", 0.375, 0.375, 0.1279], ["P", 0.125, 0.625, 0.1279], ["As", 0.375, 0.875, 0.1279], ["P", 0.625, 0.125, 0.1279], ["As", 0.875, 0.375, 0.1279], ["P", 0.625, 0.625, 0.1279], ["As", 0.875, 0.875, 0.1279], ["Ga", 0.0003, 0.0032, 0.0832], ["Ga", 0.244, 0.2512, 0.0882], ["Ga", 0.0084, 0.5003, 0.0827], ["Ga", 0.2401, 0.7546, 0.0847], ["Ga", 0.5033, 0.0009, 0.0853], ["Ga", 0.749, 0.2503, 0.0841], ["Ga", 0.5008, 0.5053, 0.0866], ["Ga", 0.7526, 0.751, 0.0835], ["P", 0.1409, 0.3728, 0.0408], ["As", 0.3616, 0.1223, 0.0472], ["P", 0.1103, 0.8681, 0.044], ["As", 0.3829, 0.6341, 0.0412], ["P", 0.6231, 0.3815, 0.0459], ["As", 0.8817, 0.1419, 0.0342], ["P", 0.6342, 0.886, 0.041], ["As", 0.8814, 0.627, 0.0376], ["Ga", 0.0575, 0.2352, 0.9916], ["Ga", 0.2332, 0.991, 0.0046], ["Ga", 0.9906, 0.7462, 0.9836], ["Ga", 0.2842, 0.4832, 0.0], ["Ga", 0.488, 0.2575, 0.0116], ["Ga", 0.7162, 0.043, 0.9974], ["Ga", 0.5389, 0.7389, 0.0019], ["Ga", 0.7355, 0.5061, 0.0012], ["O", 0.8504, 0.8845, 0.6313], ["Al", 0.1934, 0.1687, 0.7096], ["O", 0.5576, 0.7643, 0.6035], ["O", 0.9872, 0.7652, 0.8636], ["Al", 0.505, 0.0046, 0.8496], ["Mg", 0.5263, 0.7766, 0.7236], ["Al", 0.1099, 0.1047, 0.4929], ["O", 0.4861, 0.0047, 0.9032], ["O", 0.8095, 0.3351, 0.7322], ["Mg", 0.9344, 0.4479, 0.9222], ["O", 0.6179, 0.2101, 0.4659], ["O", 0.8577, 0.7927, 0.7807], ["Mg", 0.5618, 0.0121, 0.7729], ["Mg", 0.992, 0.1603, 0.5761], ["Mg", 0.4805, 0.2892, 0.6476], ["Mg", 0.5977, 0.3454, 0.5645], ["O", 0.2272, 0.5372, 0.9498], ["O", 0.497, 0.4805, 0.4778], ["Al", 0.4001, 0.8708, 0.9275], ["Mg", 0.7785, 0.0071, 0.5855], ["O", 0.332, 0.6362, 0.6143], ["Al", 0.0414, 0.0156, 0.7583], ["Al", 0.9216, 0.8525, 0.8259], ["Al", 0.8548, 0.617, 0.56], ["Al", 0.352, 0.1054, 0.5539], ["Al", 0.6669, 0.7698, 0.847], ["Mg", 0.9692, 0.3086, 0.7589], ["Al", 0.8801, 0.4411, 0.7001], ["O", 0.4849, 0.368, 0.7026], ["O", 0.0421, 0.2282, 0.5195], ["O", 0.5131, 0.7766, 0.9478], ["Mg", 0.3866, 0.7138, 0.8488], ["Al", 0.8322, 0.9701, 0.9068], ["Mg", 0.9108, 0.0317, 0.6694], ["O", 0.533, 0.5867, 0.6648], ["O", 0.87, 0.3869, 0.646], ["Al", 0.5764, 0.5431, 0.8007], ["Mg", 0.4672, 0.3008, 0.4836], ["O", 0.7459, 0.6949, 0.8948], ["O", 0.9301, 0.9688, 0.5565], ["Al", 0.5582, 0.2567, 0.81], ["O", 0.5063, 0.7384, 0.5292], ["O", 0.2507, 0.0672, 0.5137], ["O", 0.8459, 0.3784, 0.4553], ["O", 0.9707, 0.7118, 0.5405], ["O", 0.7087, 0.8016, 0.7144], ["O", 0.4079, 0.2863, 0.8211], ["O", 0.2624, 0.5135, 0.5407], ["Mg", 0.1689, 0.4597, 0.691], ["O", 0.0264, 0.9738, 0.4784], ["Al", 0.3579, 0.5038, 0.5851], ["O", 0.3138, 0.7579, 0.7967], ["Al", 0.7764, 0.254, 0.6328], ["O", 0.7829, 0.4132, 0.9573], ["Al", 0.3417, 0.4186, 0.8373], ["O", 0.8168, 0.1816, 0.5875], ["O", 0.7196, 0.0419, 0.9356], ["O", 0.7787, 0.1456, 0.6714], ["O", 0.44, 0.9212, 0.7459], ["O", 0.8457, 0.2127, 0.819], ["O", 0.0777, 0.4642, 0.8813], ["O", 0.1237, 0.1411, 0.4399], ["O", 0.5392, 0.7195, 0.8741], ["Mg", 0.2883, 0.5974, 0.7753], ["O", 0.8895, 0.8567, 0.94], ["O", 0.0837, 0.3072, 0.5986], ["Al", 0.4527, 0.386, 0.9243], ["O", 0.5433, 0.5942, 0.7487], ["O", 0.5824, 0.8926, 0.8216], ["Mg", 0.0599, 0.97, 0.9361], ["Al", 0.4464, 0.2295, 0.7243], ["O", 0.6378, 0.3358, 0.6246], ["Al", 0.0828, 0.4067, 0.8312], ["Mg", 0.1702, 0.3699, 0.5102], ["O", 0.4324, 0.543, 0.8238], ["O", 0.7235, 0.6466, 0.529], ["O", 0.7226, 0.3863, 0.5281], ["O", 0.2479, 0.714, 0.485], ["Al", 0.6876, 0.3903, 0.9152], ["O", 0.5627, 0.1944, 0.7596], ["O", 0.1234, 0.8388, 0.6125], ["O", 0.1872, 0.9854, 0.7737], ["O", 0.3069, 0.5471, 0.718], ["O", 0.9347, 0.4806, 0.5659], ["Al", 0.3205, 0.9095, 0.7834], ["O", 0.1233, 0.2491, 0.8288], ["O", 0.0908, 0.5327, 0.6392], ["Mg", 0.7583, 0.6587, 0.7514], ["Mg", 0.7743, 0.74, 0.6579], ["O", 0.3445, 0.9437, 0.9691], ["Al", 0.9969, 0.4322, 0.6128], ["O", 0.7887, 0.9074, 0.8571], ["O", 0.2278, 0.0332, 0.685], ["O", 0.0664, 0.3321, 0.9456], ["O", 0.3051, 0.7838, 0.8959], ["O", 0.3945, 0.9516, 0.5592], ["O", 0.0543, 0.1634, 0.7377], ["O", 0.732, 0.025, 0.7591], ["Mg", 0.8952, 0.362, 0.5172], ["Mg", 0.9238, 0.8629, 0.5083], ["O", 0.2719, 0.1365, 0.5991], ["O", 0.7965, 0.8309, 0.4681], ["O", 0.2142, 0.474, 0.8113], ["O", 0.6468, 0.9578, 0.5518], ["O", 0.2939, 0.3089, 0.4726], ["O", 0.4002, 0.3648, 0.975], ["Mg", 0.9932, 0.1413, 0.8453], ["Mg", 0.3927, 0.9822, 0.6908], ["Mg", 0.1129, 0.6245, 0.5151], ["Al", 0.5226, 0.8678, 0.5635], ["Al", 0.9865, 0.9073, 0.6021], ["O", 0.9628, 0.9978, 0.8069], ["O", 0.3522, 0.3668, 0.6117], ["Mg", 0.1914, 0.9999, 0.6294], ["O", 0.6051, 0.1253, 0.8368], ["O", 0.9597, 0.0556, 0.8962], ["O", 0.7495, 0.6245, 0.6053], ["Mg", 0.1717, 0.6916, 0.9205], ["Al", 0.611, 0.6449, 0.5687], ["O", 0.7943, 0.5764, 0.6945], ["O", 0.5694, 0.2715, 0.9145], ["Mg", 0.6888, 0.5017, 0.6468], ["O", 0.533, 0.9496, 0.4791], ["O", 0.9433, 0.4248, 0.8068], ["Mg", 0.3891, 0.6066, 0.5062], ["O", 0.3768, 0.0216, 0.8195], ["O", 0.4693, 0.1401, 0.6807], ["Mg", 0.1663, 0.6791, 0.6235], ["O", 0.8022, 0.3955, 0.8796], ["O", 0.9443, 0.9486, 0.7208], ["Al", 0.8969, 0.7262, 0.9055], ["O", 0.6873, 0.6506, 0.8094], ["Mg", 0.3419, 0.9098, 0.4997], ["O", 0.1228, 0.09, 0.9754], ["O", 0.2046, 0.2885, 0.674], ["O", 0.3061, 0.2056, 0.746], ["Mg", 0.5996, 0.0858, 0.5093], ["O", 0.6398, 0.6435, 0.4471], ["Al", 0.1776, 0.4165, 0.9189], ["O", 0.5646, 0.4969, 0.9145], ["Al", 0.8087, 0.3641, 0.8269], ["Al", 0.4538, 0.7045, 0.6398], ["O", 0.0232, 0.439, 0.7209], ["O", 0.5762, 0.1386, 0.9833], ["O", 0.0507, 0.4825, 0.4845], ["Al", 0.8098, 0.8963, 0.7426], ["O", 0.1169, 0.8158, 0.9566], ["O", 0.0246, 0.0531, 0.6245], ["Mg", 0.2684, 0.164, 0.8031], ["Mg", 0.6783, 0.5115, 0.4909], ["Al", 0.6032, 0.6613, 0.9209], ["O", 0.4292, 0.8165, 0.6743], ["O", 0.9717, 0.6246, 0.9381], ["Mg", 0.7685, 0.058, 0.8177], ["Al", 0.223, 0.274, 0.6209], ["O", 0.6468, 0.628, 0.9767], ["O", 0.5133, 0.5161, 0.5693], ["O", 0.3404, 0.8968, 0.44], ["Mg", 0.7247, 0.1848, 0.7269], ["O", 0.323, 0.3914, 0.8923], ["Mg", 0.6394, 0.795, 0.4919], ["Al", 0.5774, 0.1143, 0.9297], ["O", 0.647, 0.3938, 0.8115], ["O", 0.478, 0.2027, 0.5391], ["Al", 0.4605, 0.5201, 0.7085]]}, "structure_after_r2scan": {"lattice_angstrom": [[11.115, 0.0, 0.0], [0.0, 11.115, 0.0], [0.0, 0.0, 32.59]], "sites_fractional": [["Ga", 0.0186, 0.0062, 0.4225], ["Ga", 0.24, 0.2413, 0.4236], ["Ga", 0.979, 0.4539, 0.4334], ["Ga", 0.2522, 0.7591, 0.4284], ["Ga", 0.4834, 0.9601, 0.4256], ["Ga", 0.7332, 0.2612, 0.4313], ["Ga", 0.526, 0.5263, 0.4233], ["Ga", 0.7535, 0.7429, 0.4215], ["P", 0.1179, 0.37, 0.3843], ["As", 0.386, 0.1233, 0.3858], ["P", 0.1216, 0.8664, 0.3826], ["As", 0.3685, 0.6232, 0.3853], ["P", 0.6257, 0.3804, 0.3828], ["As", 0.8626, 0.1236, 0.3886], ["P", 0.6245, 0.8669, 0.3815], ["As", 0.8897, 0.6136, 0.3868], ["Ga", 0.9973, 0.2434, 0.3424], ["Ga", 0.2484, 0.0007, 0.3426], ["Ga", 0.0026, 0.7452, 0.3406], ["Ga", 0.2395, 0.4963, 0.3419], ["Ga", 0.5053, 0.2506, 0.3413], ["Ga", 0.7429, 0.0003, 0.3417], ["Ga", 0.5006, 0.7459, 0.3403], ["Ga", 0.7502, 0.5027, 0.3415], ["P", 0.125, 0.125, 0.2984], ["As", 0.375, 0.375, 0.2984], ["P", 0.125, 0.625, 0.2984], ["As", 0.375, 0.875, 0.2984], ["P", 0.625, 0.125, 0.2984], ["As", 0.875, 0.375, 0.2984], ["P", 0.625, 0.625, 0.2984], ["As", 0.875, 0.875, 0.2984], ["Ga", 0.0044, 0.0, 0.2558], ["Ga", 0.2456, 0.25, 0.2558], ["Ga", 0.0044, 0.5, 0.2558], ["Ga", 0.2456, 0.75, 0.2558], ["Ga", 0.5044, 0.0, 0.2558], ["Ga", 0.7456, 0.25, 0.2558], ["Ga", 0.5044, 0.5, 0.2558], ["Ga", 0.7456, 0.75, 0.2558], ["P", 0.125, 0.375, 0.2132], ["As", 0.375, 0.125, 0.2132], ["P", 0.125, 0.875, 0.2132], ["As", 0.375, 0.625, 0.2132], ["P", 0.625, 0.375, 0.2132], ["As", 0.875, 0.125, 0.2132], ["P", 0.625, 0.875, 0.2132], ["As", 0.875, 0.625, 0.2132], ["Ga", 0.0044, 0.25, 0.1705], ["Ga", 0.2456, 0.0, 0.1705], ["Ga", 0.0044, 0.75, 0.1705], ["Ga", 0.2456, 0.5, 0.1705], ["Ga", 0.5044, 0.25, 0.1705], ["Ga", 0.7456, 0.0, 0.1705], ["Ga", 0.5044, 0.75, 0.1705], ["Ga", 0.7456, 0.5, 0.1705], ["P", 0.125, 0.125, 0.1279], ["As", 0.375, 0.375, 0.1279], ["P", 0.125, 0.625, 0.1279], ["As", 0.375, 0.875, 0.1279], ["P", 0.625, 0.125, 0.1279], ["As", 0.875, 0.375, 0.1279], ["P", 0.625, 0.625, 0.1279], ["As", 0.875, 0.875, 0.1279], ["Ga", 0.0031, 0.0007, 0.083], ["Ga", 0.2429, 0.251, 0.0876], ["Ga", 0.0072, 0.5019, 0.0828], ["Ga", 0.2386, 0.755, 0.0848], ["Ga", 0.5061, 0.9983, 0.0858], ["Ga", 0.7478, 0.2498, 0.0842], ["Ga", 0.5, 0.5047, 0.0864], ["Ga", 0.7509, 0.7506, 0.0834], ["P", 0.1367, 0.3749, 0.0414], ["As", 0.3659, 0.12, 0.0473], ["P", 0.1115, 0.8656, 0.0427], ["As", 0.377, 0.6298, 0.0411], ["P", 0.6206, 0.3792, 0.0454], ["As", 0.8778, 0.1387, 0.0352], ["P", 0.6319, 0.8837, 0.04], ["As", 0.8774, 0.6265, 0.0371], ["Ga", 0.0466, 0.2376, 0.9943], ["Ga", 0.2342, 0.9985, 0.0062], ["Ga", 0.9689, 0.7435, 0.9805], ["Ga", 0.277, 0.4817, 0.9983], ["Ga", 0.4878, 0.2547, 0.0101], ["Ga", 0.7152, 0.0411, 0.9966], ["Ga", 0.5316, 0.735, 0.0026], ["Ga", 0.7294, 0.506, 0.0004], ["O", 0.8504, 0.865, 0.6321], ["Al", 0.1919, 0.1476, 0.709], ["O", 0.5557, 0.747, 0.6032], ["O", 0.9805, 0.7421, 0.8662], ["Al", 0.5056, 0.9846, 0.851], ["Mg", 0.5245, 0.7539, 0.7239], ["Al", 0.1082, 0.0948, 0.4925], ["O", 0.4867, 0.9899, 0.9044], ["O", 0.8076, 0.3133, 0.7317], ["Mg", 0.9239, 0.4368, 0.922], ["O", 0.6167, 0.1959, 0.4648], ["O", 0.8516, 0.7767, 0.7845], ["Mg", 0.5608, 0.9934, 0.7736], ["Mg", 0.9881, 0.1411, 0.5759], ["Mg", 0.4763, 0.2679, 0.6468], ["Mg", 0.5973, 0.3284, 0.5647], ["O", 0.2171, 0.531, 0.948], ["O", 0.4973, 0.4691, 0.477], ["Al", 0.3789, 0.8619, 0.925], ["Mg", 0.7756, 0.9892, 0.5861], ["O", 0.3307, 0.6191, 0.6142], ["Al", 0.042, 0.9953, 0.759], ["Al", 0.9205, 0.8384, 0.8293], ["Al", 0.8546, 0.6031, 0.5605], ["Al", 0.3501, 0.0895, 0.5537], ["Al", 0.6511, 0.7446, 0.8463], ["Mg", 0.969, 0.2897, 0.7578], ["Al", 0.8765, 0.4218, 0.7002], ["O", 0.4789, 0.3478, 0.7016], ["O", 0.0377, 0.2164, 0.5192], ["O", 0.4854, 0.7674, 0.9493], ["Mg", 0.3671, 0.6907, 0.8494], ["Al", 0.8463, 0.9607, 0.9112], ["Mg", 0.9109, 0.0113, 0.6706], ["O", 0.5311, 0.5681, 0.6647], ["O", 0.8658, 0.3688, 0.646], ["Al", 0.567, 0.5187, 0.7997], ["Mg", 0.4671, 0.289, 0.4832], ["O", 0.726, 0.6796, 0.8923], ["O", 0.9285, 0.9539, 0.5572], ["Al", 0.5507, 0.2375, 0.8102], ["O", 0.5061, 0.7211, 0.5292], ["O", 0.2469, 0.054, 0.514], ["O", 0.8408, 0.3767, 0.4555], ["O", 0.97, 0.6987, 0.5409], ["O", 0.7078, 0.7825, 0.7166], ["O", 0.4002, 0.2666, 0.8206], ["O", 0.262, 0.5024, 0.5403], ["Mg", 0.1643, 0.4397, 0.6899], ["O", 0.0233, 0.9649, 0.4778], ["Al", 0.3573, 0.4878, 0.5847], ["O", 0.3082, 0.7359, 0.7955], ["Al", 0.7736, 0.2348, 0.633], ["O", 0.7711, 0.4091, 0.957], ["Al", 0.3322, 0.3976, 0.837], ["O", 0.8135, 0.1643, 0.5875], ["O", 0.7275, 0.0435, 0.9353], ["O", 0.7772, 0.1248, 0.6712], ["O", 0.4406, 0.8997, 0.7467], ["O", 0.8404, 0.1893, 0.8261], ["O", 0.0687, 0.4493, 0.8802], ["O", 0.1214, 0.1343, 0.4397], ["O", 0.5188, 0.7143, 0.8743], ["Mg", 0.2829, 0.5757, 0.7736], ["O", 0.8576, 0.8312, 0.9428], ["O", 0.079, 0.2888, 0.5986], ["Al", 0.4426, 0.3759, 0.9237], ["O", 0.5312, 0.571, 0.7485], ["O", 0.5949, 0.8807, 0.8226], ["Mg", 0.1122, 0.9733, 0.9361], ["Al", 0.444, 0.2094, 0.7239], ["O", 0.635, 0.3161, 0.625], ["Al", 0.0763, 0.3863, 0.831], ["Mg", 0.1678, 0.3606, 0.5099], ["O", 0.4254, 0.5213, 0.8244], ["O", 0.7238, 0.6292, 0.5292], ["O", 0.7183, 0.368, 0.5269], ["O", 0.2493, 0.7094, 0.4849], ["Al", 0.677, 0.3862, 0.9148], ["O", 0.5583, 0.1747, 0.7598], ["O", 0.1224, 0.8203, 0.6123], ["O", 0.1899, 0.9684, 0.7731], ["O", 0.3006, 0.5283, 0.7161], ["O", 0.9311, 0.4647, 0.5657], ["Al", 0.3197, 0.8882, 0.7835], ["O", 0.1204, 0.2295, 0.8288], ["O", 0.0862, 0.5147, 0.6387], ["Mg", 0.7596, 0.6404, 0.7534], ["Mg", 0.773, 0.7219, 0.659], ["O", 0.2915, 0.9572, 0.9546], ["Al", 0.9924, 0.4143, 0.6124], ["O", 0.8012, 0.9046, 0.8614], ["O", 0.2276, 0.0122, 0.6846], ["O", 0.0558, 0.3274, 0.9467], ["O", 0.2837, 0.7736, 0.8934], ["O", 0.3913, 0.9351, 0.5592], ["O", 0.0526, 0.1423, 0.7371], ["O", 0.7321, 0.0091, 0.7606], ["Mg", 0.8915, 0.347, 0.5174], ["Mg", 0.9226, 0.8515, 0.5083], ["O", 0.2712, 0.1201, 0.5993], ["O", 0.7937, 0.8215, 0.4688], ["O", 0.2067, 0.4546, 0.8103], ["O", 0.6447, 0.9404, 0.5518], ["O", 0.2926, 0.2983, 0.4733], ["O", 0.3936, 0.3597, 0.9749], ["Mg", 0.9934, 0.1192, 0.8479], ["Mg", 0.3924, 0.9615, 0.6913], ["Mg", 0.1137, 0.6164, 0.5145], ["Al", 0.5196, 0.8511, 0.5633], ["Al", 0.9852, 0.8893, 0.6024], ["O", 0.9698, 0.9782, 0.808], ["O", 0.3471, 0.3507, 0.6113], ["Mg", 0.1914, 0.981, 0.6288], ["O", 0.598, 0.1102, 0.8381], ["O", 0.982, 0.0336, 0.9007], ["O", 0.7489, 0.6083, 0.6059], ["Mg", 0.1386, 0.6843, 0.9151], ["Al", 0.61, 0.628, 0.5684], ["O", 0.7916, 0.5576, 0.6956], ["O", 0.562, 0.2642, 0.914], ["Mg", 0.6864, 0.4837, 0.6465], ["O", 0.529, 0.9353, 0.4796], ["O", 0.9366, 0.4, 0.8063], ["Mg", 0.3879, 0.5941, 0.5049], ["O", 0.3774, 0.9962, 0.8204], ["O", 0.4703, 0.119, 0.6807], ["Mg", 0.1648, 0.6602, 0.6234], ["O", 0.792, 0.3883, 0.8793], ["O", 0.9431, 0.9262, 0.7224], ["Al", 0.8754, 0.7108, 0.9056], ["O", 0.6735, 0.6299, 0.8086], ["Mg", 0.3358, 0.8954, 0.4993], ["O", 0.1194, 0.0968, 0.9809], ["O", 0.2014, 0.2679, 0.6736], ["O", 0.304, 0.1849, 0.7455], ["Mg", 0.5988, 0.0712, 0.509], ["O", 0.6388, 0.6356, 0.4468], ["Al", 0.1674, 0.4071, 0.9189], ["O", 0.5512, 0.4903, 0.9145], ["Al", 0.8033, 0.3417, 0.8283], ["Al", 0.4532, 0.6863, 0.6395], ["O", 0.02, 0.4205, 0.7204], ["O", 0.5718, 0.1301, 0.982], ["O", 0.0522, 0.4748, 0.484], ["Al", 0.8082, 0.8782, 0.7452], ["O", 0.0956, 0.8063, 0.9539], ["O", 0.0239, 0.0345, 0.6251], ["Mg", 0.2652, 0.1411, 0.8027], ["Mg", 0.6818, 0.4966, 0.4894], ["Al", 0.5832, 0.6553, 0.9214], ["O", 0.4296, 0.7971, 0.6745], ["O", 0.9535, 0.6104, 0.9375], ["Mg", 0.7601, 0.0375, 0.8212], ["Al", 0.2189, 0.2568, 0.6204], ["O", 0.6373, 0.6273, 0.9756], ["O", 0.5134, 0.4984, 0.5703], ["O", 0.335, 0.8958, 0.4392], ["Mg", 0.7207, 0.1645, 0.7265], ["O", 0.3121, 0.3756, 0.8921], ["Mg", 0.6368, 0.7819, 0.4919], ["Al", 0.5796, 0.1058, 0.9281], ["O", 0.6414, 0.3723, 0.8106], ["O", 0.4761, 0.1862, 0.5389], ["Al", 0.4539, 0.4998, 0.707]]}, "definitions": "The barrier for holes is the channel's valence edge less the insulator's, and that for electrons is the insulator's conduction edge less the channel's. By our own rule, the glass's valence edge passes over one filled level for every 20 anions, which in oxides usually puts it 0.2 to 0.7 eV under the highest, and with nitrogen can put it further. Its conduction edge passes over up to as many empty levels that are spread over fewer than ten atoms.", "run_times": ["r²SCAN and HSE06 on the channel's crystal in our DFT code (8 atoms): 49 s on 16 vCPUs (AMD EPYC).", "melt, quench and vibrations of the glass with PET-MAD, 6 runs (126 atoms): 1,269 to 2,663 s each on 4 vCPUs (AMD EPYC, Intel Xeon).", "r²SCAN relaxation of the glass in our DFT code, 6 runs (126 atoms): 90 to 244 s each on 16 vCPUs (AMD EPYC, Intel Xeon).", "levels of the glass in our DFT code, once with HSE06 and twice with dielectric-dependent PBE0, 6 runs (126 atoms): 185 to 324 s each on 16 vCPUs (AMD EPYC).", "melt and quench of the insulator on the channel with PET-MAD, 10 runs (253 atoms): 634 to 1,503 s each on 16 vCPUs (AMD EPYC, Intel Xeon).", "r²SCAN relaxation of the stack in our DFT code, 10 runs (253 atoms): 143 to 436 s each on 16 vCPUs (AMD EPYC, Intel Xeon)."]}